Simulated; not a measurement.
{"formula": "Hf2SbSe2", "space_group": "R-3m", "property": "electric field gradients and quadrupole couplings", "method": {"name": "r²SCAN+rVV10", "program": "dft", "known_error": "In our tests on 74 crystals, 83 quadrupole couplings of various elements lay typically 10% from the measured ones, and within 25% four times in five, though small ones can be far off."}, "notes": ["The gradients are for atoms at rest. Vzz is the tensor's principal value of largest size. A coupling is the size of eQVzz/h, for the isotope's tabulated quadrupole moment Q (Stone, IAEA, INDC(NDS)-0833, 2021).", "Spin–orbit coupling is left out, which can move the gradients at and beside Hf and Sb. In our tests it moved some heavy elements' by next to nothing, and Bi's in Bi₂Se₃ by over half."], "caution": "Some of these results are doubtful; see the notes after them.", "values": {"sites": {"Hf": {"Vzz_1e21_V_per_m2": 0.93, "asymmetry": 0.0, "isotope": "177Hf", "quadrupole_coupling_size_MHz": 75.5, "highest_NQR_line_MHz": 16.2}, "Sb": {"Vzz_1e21_V_per_m2": -3.88, "asymmetry": 0.0, "Vzz_axis": "along c", "isotope": "121Sb", "quadrupole_coupling_size_MHz": 50.9, "highest_NQR_line_MHz": 15.3}, "Se": {"Vzz_1e21_V_per_m2": 0.0}}}, "structure": {"cell": {"a": 3.869, "c": 28.842}, "sites": [["Hf", "6c", 0, 0, 0.3964], ["Sb", "3a", 0, 0, 0], ["Se", "6c", 0, 0, 0.2195]], "relaxed_in": "r²SCAN+rVV10", "starting_structure": "a guess, made by putting other elements into a known structure and scaling its cell"}, "ground_state": {"method": "r²SCAN+rVV10", "program": "dft", "energy_above_hull_meV_per_atom": 131, "magnetic_order": "none"}, "notes_on_the_results": {"notes": ["By Löwdin's projections, Sb's p orbital along the axis of Vzz holds 1.32 electrons, and the two across it 1.28 each on average. These counts move charge from anions to cations, so they compare only between sites with like neighbours, and to about 0.03 electron. In our tests an imbalance of under 0.2 electron followed the gradient poorly.", "At Se, Vzz is under 0.005 in size, and is counted as zero.", "At Hf, a coarser mesh of k-points may change the gradient by up to a quarter, or by 0.04 × 10²¹ V/m² where it is small."]}, "run_times": {"this_property": ["r²SCAN+rVV10 single point with electric field gradients, 2 runs (5 atoms): 7 s (3,888 k-points) and 10 s (2,000 k-points) on 16 vCPUs (AMD EPYC).", "r²SCAN+rVV10 single point (5 atoms, 784 k-points): 19 s on 4 vCPUs (AMD EPYC).", "Together these used 5.8 vCPU-minutes."]}}